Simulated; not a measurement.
{"formula": "Ba4P3", "space_group": "Pbam", "property": "a calculation that gave no result", "of": {"calculation": "the electrons' response", "settings": {"functional": "hse06"}}, "method": {"name": "the electrons' response in HSE06, for the crystal as relaxed in r²SCAN+rVV10", "program": "dft"}, "caution": "The crystal's structure or ground state is in some doubt; see the notes after the results.", "structure": {"cell": {"a": 12.553, "b": 13.217, "c": 11.294}, "sites": [["Ba", "4e", 0, 0, 0.1827], ["Ba", "4g", 0.1068, 0.2934, 0], ["Ba", "4g", 0.2255, 0.5829, 0], ["Ba", "4h", 0.1227, 0.1296, 0.5], ["Ba", "8i", 0.096, 0.7367, 0.2815], ["Ba", "8i", 0.172, 0.4336, 0.3182], ["P", "4f", 0, 0.5, 0.1014], ["P", "4g", 0.1371, 0.8609, 0], ["P", "4h", 0.0333, 0.5792, 0.5], ["P", "4h", 0.1373, 0.887, 0.5], ["P", "8i", 0.1648, 0.1785, 0.236]], "relaxed_in": "r²SCAN+rVV10", "starting_structure": "a calculated one from the Materials Project"}, "ground_state": {"method": "r²SCAN+rVV10", "program": "dft", "energy_above_hull_meV_per_atom": 0, "magnetic_order": "none"}, "notes_on_the_results": {"notes": ["It was stopped before it finished.", "The remaining notes are on the crystal's structure and ground state.", "Learned potentials relaxed some other structures of this formula and put them higher, and DFT didn't calculate them, so one may still be lower.", "At its size, the gap in r²SCAN+rVV10 is typically 20 to 40% too narrow, by our tests, and can be under half the real one."]}, "run_times": {"this_calculation": ["HSE06 single point (56 atoms, 4 k-points): 2.7 min on 16 vCPUs (Intel Xeon).", "HSE06 DFPT permittivity and Born charges with their ground state, unfinished (56 atoms, 4 k-points): 10 h on 32 vCPUs (Intel Xeon).", "Together these used 321 vCPU-hours."]}}